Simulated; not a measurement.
{"formula": "C2H8Cl3MnN", "space_group": "P2_1/c", "property": "band gap", "method": {"name": "HSE06, without phonons or spin–orbit coupling", "program": "dft", "known_error": "We have no test on such salts of divalent manganese, and in our tests on ten ionic halides without moments, to which it gave 4 to 6 eV, HSE06 was 1.1 to 2.6 eV narrower than the measured band gap."}, "notes": ["Excitations within a partly filled d shell can absorb light far below this gap.", "Coordinates of k are in the reciprocal axes of the conventional cell.", "The remaining notes are on the crystal's structure and ground state.", "r²SCAN+rVV10 can choose the wrong magnetic order, or give one to a crystal that really has none."], "structure": {"cell": {"a": 8.592, "b": 13.032, "c": 6.342, "beta": 99.45}, "sites": [["N", "4e", 0.2304, 0.0552, 0.179], ["H", "4e", 0.1172, 0.0409, 0.4466], ["H", "4e", 0.1286, 0.0733, 0.0764], ["H", "4e", 0.191, 0.1656, 0.4051], ["H", "4e", 0.2454, 0.523, 0.6721], ["H", "4e", 0.3244, 0.0646, 0.5048], ["H", "4e", 0.3499, 0.1894, 0.1142], ["H", "4e", 0.3669, 0.0843, 0.9387], ["H", "4e", 0.4737, 0.0839, 0.2057], ["Mn", "4e", 0.1968, 0.745, 0.0215], ["C", "4e", 0.2146, 0.0837, 0.4009], ["C", "4e", 0.365, 0.1068, 0.1033], ["Cl", "4e", -0.0052, 0.6684, 0.7193], ["Cl", "4e", 0.1919, 0.6025, 0.2802], ["Cl", "4e", 0.3939, 0.6669, 0.8144]], "relaxed_in": "r²SCAN+rVV10", "starting_structure": "a calculated one from the Materials Project"}, "values": {"band_gap_eV": 5.53, "gap_type": "indirect", "valence_top_at": "Γ", "conduction_bottom_at": "zone-boundary point k = (0, 0, 0.5)", "least_direct_gap_eV": 5.58, "least_direct_gap_at": "zone-boundary point k = (0, 0, 0.5)"}, "ground_state": {"method": "r²SCAN+rVV10", "program": "dft", "energy_above_hull_meV_per_atom": 57, "band_gap_eV": 3.6, "magnetic_order": "antiferromagnetic"}, "run_times": {"this_property": ["HSE06 single point with band energies (60 atoms, 8 k-points, bands at 5 k-points, spin-polarised): 2.3 min on 32 vCPUs (AMD EPYC)."]}}